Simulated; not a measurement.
{"formula": "Ta4BTe5", "space_group": "C2/m", "property": "electric field gradients and quadrupole couplings", "method": {"name": "r²SCAN", "program": "dft", "known_error": "In our tests on 74 crystals, 83 quadrupole couplings of various elements lay typically 10% from the measured ones, and within 25% four times in five, though small ones can be far off."}, "notes": ["The gradients are for atoms at rest. Vzz is the tensor's principal value of largest size. A coupling is the size of eQVzz/h, for the isotope's tabulated quadrupole moment Q (Stone, IAEA, INDC(NDS)-0833, 2021). A site's number counts its element's sites in the structure's order.", "Spin–orbit coupling is left out, which can move the gradients at and beside Ta and Te. In our tests it moved some heavy elements' by next to nothing, and Bi's in Bi₂Se₃ by over half."], "caution": "Some of these results are doubtful; see the notes after them.", "structure": {"cell": {"a": 17.047, "b": 3.593, "c": 7.75, "beta": 103.13}, "sites": [["Ta", "4i", 0.1309, 0, 0.0671], ["Ta", "4i", 0.497, 0, 0.1879], ["B", "2a", 0, 0, 0], ["Te", "2c", 0, 0, 0.5], ["Te", "4i", 0.3285, 0, 0.1723], ["Te", "4i", 0.3396, 0, 0.6553]], "relaxed_in": "r²SCAN", "starting_structure": "a calculated one from the Alexandria database"}, "values": {"sites": {"Ta1": {"Vzz_1e21_V_per_m2": -9.38, "asymmetry": 0.08, "isotope": "181Ta", "quadrupole_coupling_size_MHz": 719, "highest_NQR_line_MHz": 154}, "Ta2": {"Vzz_1e21_V_per_m2": -5.04, "asymmetry": 0.07, "isotope": "181Ta", "quadrupole_coupling_size_MHz": 386, "highest_NQR_line_MHz": 82.7}, "B": {"Vzz_1e21_V_per_m2": -0.53, "asymmetry": 0.27, "Vzz_axis": "towards a neighbouring Ta", "isotope": "11B", "quadrupole_coupling_size_MHz": 0.518, "highest_NQR_line_MHz": 0.262}, "Te1": {"Vzz_1e21_V_per_m2": -28.2, "asymmetry": 0.5}, "Te2": {"Vzz_1e21_V_per_m2": -9.26, "asymmetry": 0.9}, "Te3": {"Vzz_1e21_V_per_m2": -7.51, "asymmetry": 0.15}}}, "ground_state": {"method": "r²SCAN", "program": "dft", "energy_above_hull_meV_per_atom": 41, "magnetic_order": "none"}, "notes_on_the_results": {"notes": ["By Löwdin's projections, B's p orbital along the axis of Vzz holds 0.98 electrons, and the two across it 0.94 each on average. These counts move charge from anions to cations, so they compare only between sites with like neighbours, and to about 0.03 electron. In our tests an imbalance of under 0.2 electron followed the gradient poorly.", "At Ta1, Ta2, Te1, Te2 and Te3, a coarser mesh of k-points may change the gradient by up to a quarter, or by 0.04 × 10²¹ V/m² where it is small.", "Where the asymmetry is near 1, Vzz's sign and axis say little."]}, "run_times": {"this_property": ["r²SCAN single point with electric field gradients, 2 runs (10 atoms): 27 s (972 k-points) and 33 s (1,728 k-points) on 16 vCPUs (AMD EPYC).", "r²SCAN single point (10 atoms, 450 k-points): 18 s on 16 vCPUs (AMD EPYC).", "Together these used 21 vCPU-minutes."]}}